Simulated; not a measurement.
{"formula": "BaAsTeO6", "space_group": "P312", "property": "orbital make-up of the electronic states", "method": {"name": "r²SCAN, with Löwdin's projections of the states", "program": "our DFT code", "known_error": "In our tests on 61 crystals, our DFT code and VASP agreed within 0.05 eV on a centre and 1 point on a share nine times in ten, but another choice of orbitals often changes a share by 10 to 60% of itself, and typically moves a centre by 0.1 eV, or by 0.3 for an early metal's d and 0.7 for a metal's p."}, "notes": ["Our DFT code projects the states on free atoms' orbitals, made orthogonal by Löwdin's method, and our own script averages over energy, so counts and shares are approximate.", "A shell's centre is the mean energy of the middle 80% of its filled states, over all its element's atoms, and its marks are the means around their 10% and 90% points. Its count includes its share of the bonds, so a formally empty shell has one too.", "What a shell has below the lowest energy that is counted, as in the 2s bands of N, O and F, is left out, so its count can be short.", "Energies are from the Fermi level, and states are counted down to −12 eV, or −17 for Ba 5p, As 4s and Te 5s. A shell may have gaps between its marks, so its centre is a mean and needn't be a level. Weight in a distant band can pull a mark far out, and the centre too.", "Densities of states are of both spins, and are converged to about 5%, except beside narrow peaks and in dips. Those at the Fermi level are averaged over about 0.1 eV, so beside a steep edge they take in its tail.", "The rest of the states lies in shells that aren't named, such as most elements' outer s, or in no orbital, as between the atoms. Most metals' empty p shells aren't projected on, so their neighbours' counts and shares take in part of that weight.", "The empty d shell of Ba is projected on for the shares, and not for the counts.", "The d shell of Ba is wide enough to take in part of the neighbours' states, so its weight at the Fermi level can be too high.", "These states are calculated without spin–orbit coupling, which would split Ba 5p and Te 5p.", "The remaining notes are on the crystal's structure and ground state.", "Without a U, r²SCAN can turn an insulating oxide or halide with moments into a metal.", "r²SCAN can give a metal moments that are too large, or that the real one lacks, and can choose the wrong order."], "caution": "The crystal's structure or ground state is in some doubt; see the notes after the results.", "structure": {"cell": {"a": 5.251, "c": 5.765}, "sites": [["Ba", "1a", 0, 0, 0], ["As", "1d", "1/3", "2/3", 0.5], ["Te", "1f", "2/3", "1/3", 0.5], ["O", "6l", 0.0291, 0.4009, 0.6879]], "relaxed_in": "r²SCAN", "starting_structure": "a calculated one from the Alexandria database"}, "values": {"filled_shells": {"Ba 5p": {"electrons_per_atom": 5.9, "centre_eV": -12.78, "lower_mark_eV": -13.0, "upper_mark_eV": -11.5}, "As 4s": {"electrons_per_atom": 0.7, "centre_eV": -11.74, "lower_mark_eV": -13.7, "upper_mark_eV": -9.8}, "As 4p": {"electrons_per_atom": 1.1, "centre_eV": -7.63, "lower_mark_eV": -8.7, "upper_mark_eV": -6.3}, "Te 5s": {"electrons_per_atom": 1.3, "centre_eV": -10.32, "lower_mark_eV": -13.7, "upper_mark_eV": -0.2}, "Te 5p": {"electrons_per_atom": 1.5, "centre_eV": -7.38, "lower_mark_eV": -8.8, "upper_mark_eV": -5.3}, "O 2p": {"electrons_per_atom": 4.8, "centre_eV": -4.8, "lower_mark_eV": -7.9, "upper_mark_eV": -3.3}}, "states_at_the_fermi_level_per_eV_per_atom": 0.3, "mean_states_per_eV_per_atom_in_ranges_from_the_fermi_level": {"−1.5 to 0 eV": 0.073, "−0.3 to 0 eV": 0.25, "0 to 0.3 eV": 0.15, "0 to 1.5 eV": 0.075}, "shares_at_the_fermi_level_percent": {"O 2p": 62, "Te 5s": 29, "Ba 5d": 2, "As 4s": 1, "the rest": 6}, "states_at_the_fermi_level_per_eV_per_atom_of_its_element": {"Ba 5d": 0.055, "As 4s": 0.023, "As 4p": 0.005, "Te 5s": 0.8, "Te 5p": 0.006, "O 2p": 0.28}}, "ground_state": {"method": "r²SCAN", "program": "our DFT code", "energy_above_hull_meV_per_atom": 154, "magnetic_order": "ferromagnetic", "kind_of_order_is_decided_in_this_method": false}, "notes_on_the_results": {"notes": ["Within 1.5 eV of the Fermi level the density of states, per eV and atom and averaged over about 0.1 eV, is highest (0.33) at −0.05 eV. It stays above half of that from −0.23 to +0.13 eV. Within 1.5 eV of the Fermi level it is lowest (0.000) at +1.40 eV.", "The remaining notes are on the crystal's structure and ground state.", "The magnetic order is undecided, since no order with opposed spins was tried.", "By the formula's charges, its Te has a partly filled s shell, so in the real crystal those ions may split into two valences, and have no moments. In our tests the lowest forms of BaBiO₃, SrBiO₃ and BiO₂ had two Bi sites and no moments."]}, "run_times": {"this_property": ["Our DFT code, r²SCAN single point with density of states, 2 runs (9 atoms, 384 k-points, 2,700-point k-mesh for the density of states, spin-polarised): 43 to 50 s each on 16 vCPUs (AMD EPYC).", "Of these, the runs added for the analysis of the shells (methods run: r²SCAN) used 13 vCPU-minutes.", "Of these, the runs added for the analysis of the Fermi level (methods run: r²SCAN) used 11 vCPU-minutes.", "A calculation may also rest on runs that weren't added for it."]}}